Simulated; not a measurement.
{"property": "the formation energy and dipole of a step, from a vicinal face", "crystal": "MoSi₂, in the C11b structure", "terrace": "(110)", "step": "the step along [001]", "vicinal_face": "(310)", "PBEsol_sizes_ang": {"terraces' width": 4.51, "step's period": 7.82, "step's height": 2.26}, "series": ["The step along [001] on MoSi₂(110), by the terraces' width", "The step along [001] between (110) terraces, on the (310) faces of C11b crystals, by the crystal"], "method": "Plane-wave PAW DFT in VASP 6.6.1, in r²SCAN+rVV10, PBEsol, RPBE and LDA, with the datasets Si and Mo_pv (made for PBE), a cutoff of 400 eV and 0.3 eV of first-order Methfessel–Paxton smearing, from which the energies are extrapolated to none. In rVV10, b is 11.95. PBEsol relaxed the atoms, keeping their symmetry, until no force passed 0.007 eV/Å, with rough real-space projectors and 21 k-points in the whole zone. Each method's energy is a single point on that structure, stretched to the method's own bulk lattice, on 99 k-points in PBEsol and as dense a mesh in the others. Each slab's energy includes a small correction for the truncation of its Ewald sum. The runs have no spin. There is no spin–orbit, zero-point or thermal term. No reconstruction was tried, though some real faces and edges have one.", "definitions": "A vicinal face is a regular staircase of terraces and steps, each one layer high. The step's energy is the face's energy less that of its terraces, for each period or length of step, so it includes the steps' interaction at this spacing. The terraces' part is read from a straight line through the energies of relaxed flat slabs of 4 to 12 layers, whose single points have 625 k-points, at as many Mo atoms for the area projected on the terrace. That fit, and the mean that gives the terrace's work function, weight the thicker slabs more. No edge with partly filled rows or swapped atoms was tried. The dipole is the fall in the work function from the flat terrace's, times the face's area for each period of step and the vacuum's permittivity, and is positive with its positive end outward. Each slab was cut from the bulk crystal with a centre of inversion, so that its two faces are alike, and no atom is held. Lengths are in Å, and atoms are listed from the outermost in. Neighbours are those within 3.13 Å as cut. An atom's move and the mean change in its distances to them are from the slab as cut. Its d centre is the mean energy of its filled d states, relative to the Fermi level.", "known_errors": "This method missed our check against 13 measured step energies, some of which are free energies at high temperature. r²SCAN+rVV10's median error was 17% (PBEsol 11%, LDA 14%, RPBE 41%), within our mark of 20%, but only 61% of clearly different pairs came in the right order, where we asked for 80%. Its eight values on Cu, Ag, Pt and Pb were all within 20%, and two on TiN(100) within 31%. On Nb(110) it was five times the measured value, whose surface probably held oxygen. Its dipoles were 28% under the measured one on Cu(111), and 76% under on Pt(111). In PBEsol tests, steps' energies on Cu(111), Cu(100), Ru(0001), Mo(110) and Ir(111) stayed within ±1.5% in slabs 16 to 24 Å thick. Al's were up to 17% higher at 18 Å than at 24 Å with a denser k-mesh and wider smearing, and their dipoles were up to 3.5 times as large, or of the other sign. From 24 to 36 Å, four of Al's then stayed within ±3%, though their dipoles still moved by 10 to 28%. One on Ir(110) varied by ±9% from 18 to 30 Å, one on Pb(100) by ±10% from 18 to 24 Å, and one on Pb(111) by ±13% from 18 to 36 Å. On wide terraces of Cu and Ag, a k-mesh 1.7 times as dense each way moved them by 1 to 3%. Relaxing in each method moved those on Cu, Ru, Mo and TiN(100) by at most 0.5%. None of 13 steps found a lower structure when shaken in a cell twice as long.", "step_energy_meV_per_period": {"r²SCAN+rVV10": 1452, "PBEsol": 1478, "RPBE": 1198, "LDA": 1508}, "step_energy_meV_per_ang": {"r²SCAN+rVV10": 185.9, "PBEsol": 189.0, "RPBE": 151.7, "LDA": 193.4}, "agreement": "The methods agree on its sign, and their range is 22% of their mean.", "changes_in_PBEsol's_energy_per_period_in_numerical_checks": {"a slab about 13 Å thick in place of 18": "+15 meV (1%)", "a k-mesh about 1.25 times as coarse each way": "-1 meV (0%)", "the two flat slabs of the nearest thicknesses in place of the line through all": "-5 meV (0%)"}, "trial_with_spin": "In r²SCAN+rVV10, on the relaxation's k-mesh and begun with 1 μB on each transition-metal atom, the thinner slab kept no moment over 0.05 μB.", "vicinal_face's_surface_energy_J_per_m2": {"r²SCAN+rVV10": 2.89, "PBEsol": 2.785, "RPBE": 2.282, "LDA": 2.856}, "vicinal_face's_work_function_eV": {"r²SCAN+rVV10": 4.65, "PBEsol": 4.6, "RPBE": 4.42, "LDA": 4.78}, "step_dipole_debye_per_period": {"r²SCAN+rVV10": -0.492, "PBEsol": -0.382, "RPBE": -0.428, "LDA": -0.371}, "change_in_PBEsol's_dipole_on_the_thinner_slab": "+0.000 debye (0%)", "in_PBEsol": {"missing_neighbours_per_period_beyond_the_terraces'": 6.0, "fall_in_the_step's_energy_by_relaxation_meV_per_period": 132, "slab": {"face": "(310)", "atoms": {"Mo": 16, "Si": 32}, "thickness_in_the_terrace's_layers": 8.0, "cell_ang": [[7.822, 0.0, 0.0], [3.911, 5.045, 0.0], [0.0, 0.0, 27.1]], "upper_face's_atoms_that_lack_neighbours": ["Si at 3.30 -0.11 21.07; 6 neighbours; moved by +0.04 -0.11 -0.04; bonds -0.7%", "Si at 0.61 -0.11 21.07; 6 neighbours; moved by -0.04 -0.11 -0.04; bonds -0.7%", "Mo at 5.87 -0.04 20.98; 6 neighbours; moved by +0.00 -0.04 -0.14; bonds -3.1%; d centre -2.14 eV", "Si at 3.25 3.04 20.06; 8 neighbours; moved by -0.01 +0.01 -0.05; bonds -1.4%", "Si at 8.48 3.04 20.06; 8 neighbours; moved by +0.01 +0.01 -0.05; bonds -1.4%", "Mo at 5.87 3.03 20.01; 8 neighbours; moved by +0.00 +0.00 -0.10; bonds -1.6%; d centre -2.39 eV"]}}, "terrace's_surface_energy_J_per_m2": {"r²SCAN+rVV10": 2.573, "PBEsol": 2.443, "RPBE": 2.019, "LDA": 2.504}, "terrace's_work_function_eV": {"r²SCAN+rVV10": 4.18, "PBEsol": 4.24, "RPBE": 4.02, "LDA": 4.43}, "bulk_lattices_ang": {"r²SCAN+rVV10": {"a": 3.199, "c": 7.813}, "PBEsol": {"a": 3.191, "c": 7.822}, "RPBE": {"a": 3.229, "c": 7.898}, "LDA": {"a": 3.18, "c": 7.794}}, "run_times": ["r²SCAN+rVV10 fit of a bulk lattice, in VASP (3 atoms): 1,175 s on 16 vCPUs (AMD EPYC).", "PBEsol fit of a bulk lattice, in VASP (3 atoms): 464 s on 16 vCPUs (AMD EPYC).", "RPBE fit of a bulk lattice, in VASP (3 atoms): 415 s on 16 vCPUs (AMD EPYC).", "LDA fit of a bulk lattice, in VASP (3 atoms): 745 s on 16 vCPUs (AMD EPYC).", "PBEsol relaxation of a slab, in VASP, 4 runs (33 to 48 atoms): 289 to 4,768 s each on 32 vCPUs (AMD EPYC).", "r²SCAN+rVV10 single point of a slab, in VASP, 5 runs (33 to 48 atoms): 383 to 8,901 s each on 32 vCPUs (AMD EPYC, Intel Xeon).", "PBEsol relaxation of a slab, in VASP, 7 runs (12 to 30 atoms): 307 to 1,913 s each on 16 vCPUs (AMD EPYC, Intel Xeon).", "r²SCAN+rVV10 single point of a slab, in VASP, 7 runs (12 to 30 atoms): 735 to 4,265 s each on 16 vCPUs (AMD EPYC, Intel Xeon).", "PBEsol single point of a slab, in VASP, 5 runs (33 to 48 atoms): 375 to 1,572 s each on 32 vCPUs (AMD EPYC).", "PBEsol single point of a slab, in VASP, 7 runs (12 to 30 atoms): 276 to 1,912 s each on 16 vCPUs (AMD EPYC).", "RPBE single point of a slab, in VASP, 3 runs (33 to 48 atoms): 807 to 1,931 s each on 32 vCPUs (AMD EPYC, Intel Xeon).", "RPBE single point of a slab, in VASP, 7 runs (12 to 30 atoms): 281 to 1,930 s each on 16 vCPUs (AMD EPYC).", "LDA single point of a slab, in VASP, 3 runs (33 to 48 atoms): 755 to 2,126 s each on 32 vCPUs (AMD EPYC).", "LDA single point of a slab, in VASP, 7 runs (12 to 30 atoms): 268 to 1,947 s each on 16 vCPUs (AMD EPYC)."]}